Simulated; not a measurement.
{"formula": "Pd12Cu3Ag", "space_group": "P4/mmm", "property": "plasma frequency and Fermi velocity", "method": {"name": "r²SCAN", "program": "The DFT code and BoltzTraP2 26.3.1", "known_error": "In our tests on 28 metals, its plasma frequencies missed the measured ones by 13% in the median and were mostly too high, most of all in the magnets Fe and FeSn, at 1.7 and 2.6 times the measured."}, "notes": ["The sums over the Fermi surface are at 300 K, without spin–orbit coupling. The plasma frequency is Drude's, unscreened. All electrons are taken to have one mean free path λ, which isn't calculated. Correlations that make electrons heavier are left out."], "caution": "Some of these results are doubtful; see the notes after them.", "structure": {"cell": {"a": 3.872, "c": 15.426}, "sites": [["Pd", "1a", 0, 0, 0], ["Pd", "1b", 0, 0, 0.5], ["Pd", "2g", 0, 0, 0.2453], ["Pd", "4i", 0, 0.5, 0.1227], ["Pd", "4i", 0, 0.5, 0.3678], ["Cu", "1c", 0.5, 0.5, 0], ["Cu", "2h", 0.5, 0.5, 0.2455], ["Ag", "1d", 0.5, 0.5, 0.5]], "relaxed_in": "r²SCAN", "starting_structure": "a calculated one from the Alexandria database"}, "values": {"plasma_frequency_eV": 5.79, "rms_fermi_velocity_1e5_m_per_s": 4.07, "resistivity_times_mean_free_path_1e-16_ohm_m2": 7.44, "lowest_plasma_frequency_eV": 5.69, "highest_plasma_frequency_eV": 5.85, "resistivity_times_mean_free_path_along_best_axis_1e-16_ohm_m2": 7.33, "resistivity_times_mean_free_path_along_worst_axis_1e-16_ohm_m2": 7.69}, "ground_state": {"method": "r²SCAN", "program": "dft", "energy_above_hull_meV_per_atom": 5, "magnetic_order": "none"}, "notes_on_the_results": {"notes": ["The plasma frequency is 5.85 eV in the ab plane and 5.69 along c, with a root mean square of 5.79. On their own k-mesh, these sums have 1.12 states per eV and atom at the Fermi level.", "The resistivity times λ is 7.33 × 10⁻¹⁶ Ω m² in the ab plane and 7.69 along c, with a harmonic mean of 7.44.", "These figures aren't quite converged: between the two densest k-meshes that were used, the lowest, the middle and the highest plasma frequency differ by 0.29, 0.22 and 0.22 eV, and their root mean square by 4%.", "A check of the slopes at some points suggests that the interpolation makes the plasma frequency about 5% too low."]}, "run_times": {"this_property": ["r²SCAN single point with band energies, 42 runs (16 atoms, 196 k-points): from 8 s (bands at 44 k-points) to 68 s (bands at 520 k-points) on 16 vCPUs, summing to 20 min.", "BoltzTraP2, band interpolation and Boltzmann transport, 5 runs (16 atoms): from 6 s (12 bands, 44 irreducible k-points) to 26 s (13 bands, 1,467 irreducible k-points) on 4 vCPUs (Intel Xeon), summing to 71 s.", "BoltzTraP2, band interpolation and Boltzmann transport, 2 runs (16 atoms, 13 bands): 94 s (3,876 irreducible k-points) and 9.0 min (10,404 irreducible k-points) on 32 vCPUs.", "Together these used 11 vCPU-hours."]}}